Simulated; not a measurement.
{"formula": "C22H20N2O8", "space_group": "P-1", "property": "effective masses", "method": {"name": "r²SCAN+rVV10 without spin–orbit coupling or phonons, as the bare bands' conductivity masses, averaged over each edge's carriers at 300 K", "program": "The DFT code and BoltzTraP2 26.3.1"}, "notes": ["A carrier's mass is the harmonic mean over directions.", "The distance to the next band is the least at one k-point, among the states within 0.1 eV of the edge.", "Values are capped at 50 mₑ. A heavier mass is only rough, and the interpolation's noise can make it far too light.", "Coordinates of k are in the reciprocal axes of the conventional cell.", "The remaining notes are on the crystal's structure and ground state.", "In a crystal of molecules, the gap in r²SCAN+rVV10 was typically 35 to 45% narrower than by G₀W₀ in our tests."], "structure": {"cell": {"a": 6.139, "b": 7.41, "c": 11.123, "alpha": 90.72, "beta": 82.15, "gamma": 70.05}, "sites": [["C", "2i", 0.0077, 0.333, 0.1711], ["C", "2i", 0.0191, 0.1506, 0.8736], ["C", "2i", 0.0724, 0.7414, 0.2206], ["C", "2i", 0.0741, 0.7227, 0.713], ["C", "2i", 0.0697, 0.2453, 0.6684], ["C", "2i", 0.2258, 0.5377, 0.8421], ["C", "2i", 0.2519, 0.0286, 0.8572], ["C", "2i", 0.3017, 0.121, 0.6509], ["C", "2i", 0.3122, 0.5876, 0.7195], ["C", "2i", 0.392, 0.0125, 0.746], ["C", "2i", 0.457, 0.1025, 0.5308], ["H", "2i", 0.0003, 0.3326, 0.5953], ["H", "2i", 0.0915, 0.8354, 0.0396], ["H", "2i", 0.2292, 0.3566, 0.0323], ["H", "2i", 0.2529, 0.6448, 0.2069], ["H", "2i", 0.2218, 0.8477, 0.5288], ["H", "2i", 0.2335, 0.9467, 0.3951], ["H", "2i", 0.3277, 0.9473, 0.9308], ["H", "2i", 0.3658, 0.2057, 0.4692], ["H", "2i", 0.3885, 0.711, 0.4066], ["H", "2i", 0.4275, 0.0844, 0.2656], ["O", "2i", 0.0128, 0.1684, 0.3663], ["O", "2i", 0.2161, 0.284, 0.1098], ["O", "2i", 0.3197, 0.4303, 0.9188], ["O", "2i", 0.4979, 0.5344, 0.648], ["N", "2i", 0.3336, 0.8483, 0.4489]], "relaxed_in": "r²SCAN+rVV10", "starting_structure": "a measured one from the Crystallography Open Database"}, "values": {"electron_mass_mₑ": 5.0, "electron_masses_by_direction_mₑ": {"at 6° from b": 2.7, "at 9° from the normal to the bc plane": 6.2, "at 6° from c": 16}, "electron_density_of_states_mass_mₑ": 4.9, "effective_density_of_conduction_states_at_300_K_per_cm3": 2.8e+20, "conduction_bottom_at": "zone-boundary point k = (0.5, 0.5, 0.5)", "distance_to_the_next_conduction_band_eV": 0.01, "hole_mass_mₑ": 8.8, "hole_masses_by_direction_mₑ": {"at 15° from [01−1]": 3.3, "at 13° from [1−10]": 28, "at 20° from [111]": "over 50"}, "hole_density_of_states_mass_mₑ": 12, "effective_density_of_valence_states_at_300_K_per_cm3": 1.1e+21, "valence_top_at": "zone-boundary point k = (0, 0.5, 0)", "distance_to_the_next_valence_band_eV": 0.21}, "ground_state": {"method": "r²SCAN+rVV10", "program": "dft", "energy_above_hull_meV_per_atom": 243, "magnetic_order": "none"}, "notes_on_the_results": {"notes": ["Holes, whose edge lies at the zone-boundary point k = (0, 0.5, 0): 3.29 mₑ at 15° from [01−1], 27.9 at 13° from [1−10] and 830 at 20° from [111], with a harmonic mean of 8.80. Their density-of-states mass, with all bands and valleys, is 12.2 mₑ. At the edge's own wavevector, the next band lies 0.27 eV lower. Among the states within 0.1 eV of the edge, that vertical distance falls to about 0.21 eV.", "The remaining notes are on the crystal's structure and ground state.", "Its volume ends 6% smaller than in the measured structure from which it began. The calculation leaves out thermal and zero-point expansion."], "on_the_method": {"known_error": "We have no test on crystals of molecules or on bands as narrow as its electrons' and holes', whose masses depend strongly on the functional, and whose real carriers often hop as small polarons."}}, "run_times": {"this_property": ["r²SCAN+rVV10 single point with band energies, 6 runs (52 atoms, 24 k-points): from 9 s (bands at 1 k-point) to 34 s (bands at 320 k-points) on 16 vCPUs (AMD EPYC), summing to 2.1 min.", "BoltzTraP2, band interpolation and Boltzmann transport (52 atoms, 8 bands, 332 irreducible k-points): 6 s on 4 vCPUs (AMD EPYC).", "Together these used 33 vCPU-minutes."]}}